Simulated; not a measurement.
{"formula": "Bi3CrO7", "space_group": "C222_1", "property": "altermagnetism and spin splitting", "method": {"name": "r²SCAN+U (U = 1 eV on Cr)", "program": "dft", "known_error": "Its classing of a given order agreed with a second analysis for all 137 antiferromagnets in our tests, so it is as sure as the calculated order and structure."}, "notes": ["The values leave out spin–orbit coupling.", "The remaining notes are on the crystal's structure and ground state.", "r²SCAN+U can choose the wrong magnetic order, or give one to a crystal that really has none."], "caution": "The crystal's structure or ground state is in some doubt; see the notes after the results.", "values": {"is_altermagnet": false, "largest_spin_moment_within_a_sphere_μB": 2.06, "best_other_order_less_best_altermagnet_meV_per_magnetic_atom": -169}, "structure": {"cell": {"a": 7.691, "b": 10.467, "c": 7.369}, "sites": [["Bi", "4a", 0.0431, 0, 0], ["Bi", "8c", 0.232, 0.2688, 0.7603], ["Cr", "4a", 0.5035, 0, 0], ["O", "4b", 0, 0.1425, 0.25], ["O", "4b", 0, 0.5567, 0.25], ["O", "4b", 0, 0.8562, 0.25], ["O", "8c", 0.1789, 0.3702, 0.0391], ["O", "8c", 0.1985, 0.3797, 0.4648]], "relaxed_in": "r²SCAN+U (U = 1 eV on Cr)", "starting_structure": "a calculated one from the Alexandria database"}, "ground_state": {"method": "r²SCAN+U", "program": "dft", "energy_above_hull_meV_per_atom": 119, "magnetic_order": "antiferromagnetic"}, "notes_on_the_results": {"notes": ["In the calculated order, spins are parallel out to 3.68 Å, and opposed in half of the Cr–Cr pairs at 6.49 Å and in none at 7.37 Å. The real crystal's pattern can be another.", "It isn't an altermagnet, since a translation takes one spin's atoms to the other's, which makes the two spins' bands the same at every k-point. Of the orders that were searched, the best altermagnet lies 169 meV per Cr higher. That compares the best order of each sort on the structure and k-points of the search's rougher runs, and so leaves out what each gains by relaxing.", "The remaining notes are on the crystal's structure and ground state.", "In its magnetic order, a distortion shifts atoms by up to 0.06 Å, which is averaged out in the structure that is given.", "The ground state's band edges weren't searched for again with spin–orbit coupling, so its gap with that may be too wide.", "In our tests on oxides of tetravalent or pentavalent Cr, so narrow a gap in r²SCAN with a U was typically a quarter of HSE06's. So it may be several times too narrow, though the only one that we could set against measurement was too wide."]}}